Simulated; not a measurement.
{"formula": "CaCuMg14O16", "space_group": "Pmmm", "property": "orbital make-up of the electronic states", "method": {"name": "r²SCAN+U (U = 3 eV on Cu), with Löwdin's projections of the states", "program": "our DFT code", "known_error": "In our tests on eleven compounds of Cr to Ni, VASP's U, which acts on other orbitals than our DFT code's, gave the d states 1 to 9 points more of the valence edge, in one made the lowest empty state another band's, and moved the d states' centre up by up to 0.4 eV and the anion's p down by up to 0.6 in the five where those were compared, while another choice of orbitals often changes a share by 10 to 60% of itself."}, "notes": ["Our DFT code projects the states on free atoms' orbitals, made orthogonal by Löwdin's method, and our own script averages over energy, so counts and shares are approximate.", "A shell's centre is the mean energy of the middle 80% of its filled states, over all its element's atoms, and its marks are the means around their 10% and 90% points. Its count includes its share of the bonds, so a formally empty shell has one too.", "What a shell has below the lowest energy that is counted, as in the 2s bands of N, O and F, is left out, so its count can be short.", "Energies are from the valence-band top, and states are counted down to −12 eV. A shell may have gaps between its marks, so its centre is a mean and needn't be a level. Weight in a distant band can pull a mark far out, and the centre too.", "The U lowers the filled states of the shell that it acts on and raises the empty ones, so these figures depend on its size.", "The shares of the highest filled and the lowest empty state are means over any states that are degenerate with them. Those within 0.3 eV can differ, since a flatter band nearby can outweigh that state.", "The rest of the states lies in shells that aren't named, such as most elements' outer s, or in no orbital, as between the atoms. Most metals' empty p shells aren't projected on, so their neighbours' counts and shares take in part of that weight.", "The empty d shell of Ca is projected on for the shares, and not for the counts.", "The d shell of Ca is wide enough to take in part of the neighbours' states, so its weight in the filled states can be too high.", "The remaining notes are on the crystal's structure and ground state.", "In our tests on ten oxides and oxychlorides of divalent Cu, the gap in r²SCAN with a U missed measured ones by 0.4 eV on average, and was from 1.0 too narrow to 0.4 too wide.", "r²SCAN+U can choose the wrong magnetic order, or give one to a crystal that really has none."], "caution": "The crystal's structure or ground state is in some doubt; see the notes after the results.", "values": {"filled_shells": {"Cu 3d": {"electrons_per_atom": 9.2, "centre_eV": -3.7, "lower_mark_eV": -5.7, "upper_mark_eV": -1.4}, "O 2p": {"electrons_per_atom": 5.5, "centre_eV": -2.87, "lower_mark_eV": -4.9, "upper_mark_eV": -1.6}}, "shares_within_0.3_eV_of_the_valence_band_top_percent": {"O 2p": 62, "Cu 3d": 34, "the rest": 3}, "shares_within_0.3_eV_of_the_conduction_band_bottom_percent": {"Cu 3d": 65, "O 2p": 29, "Ca 3d": 1, "the rest": 6}, "shares_of_the_highest_filled_state_percent": {"O 2p": 64, "Cu 3d": 33, "the rest": 3}, "shares_of_the_lowest_empty_state_percent": {"Cu 3d": 66, "O 2p": 27, "Ca 3d": 1, "the rest": 6}}, "structure": {"cell": {"a": 4.273, "b": 8.414, "c": 8.571}, "sites": [["Ca", "1a", 0, 0, 0], ["Cu", "1e", 0, 0.5, 0], ["Mg", "1c", 0, 0, 0.5], ["Mg", "1g", 0, 0.5, 0.5], ["Mg", "2o", 0.5, 0.2578, 0], ["Mg", "2p", 0.5, 0.2511, 0.5], ["Mg", "2s", 0.5, 0, 0.2562], ["Mg", "2t", 0.5, 0.5, 0.2512], ["Mg", "4u", 0, 0.2551, 0.2551], ["O", "1b", 0.5, 0, 0], ["O", "1d", 0.5, 0, 0.5], ["O", "1f", 0.5, 0.5, 0], ["O", "1h", 0.5, 0.5, 0.5], ["O", "2m", 0, 0.2679, 0], ["O", "2n", 0, 0.2503, 0.5], ["O", "2q", 0, 0, 0.2626], ["O", "2r", 0, 0.5, 0.2623], ["O", "4v", 0.5, 0.2501, 0.2491]], "relaxed_in": "r²SCAN+U (U = 3 eV on Cu)", "starting_structure": "a calculated one from the Materials Project"}, "ground_state": {"method": "r²SCAN+U", "program": "our DFT code", "energy_above_hull_meV_per_atom": 44, "magnetic_order": "antiferromagnetic"}, "notes_on_the_results": {"notes": ["The remaining notes are on the crystal's structure and ground state.", "The electrons with a U may settle in several states, and this is the lowest that a search found in this cell."]}, "run_times": {"this_property": ["Our DFT code, r²SCAN+U single point with density of states, 2 runs (64 atoms, 4×4×4 k-mesh, 8×8×8 k-mesh for the density of states, spin-polarised): 3.8 to 4.0 min each on 16 vCPUs (AMD EPYC).", "Of these, the runs added for the analysis of the shells (methods run: r²SCAN+U) used 64 vCPU-minutes.", "Of these, the runs added for the analysis of the band edges (methods run: r²SCAN+U) used 61 vCPU-minutes.", "A calculation may also rest on runs that weren't added for it."]}}